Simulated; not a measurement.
{"formula": "K2La2Ti3O10", "space_group": "I4/mmm", "property": "dielectric response", "method": {"name": "r²SCAN perturbation theory, at 0 K", "program": "dft"}, "notes": ["The indices and the reflectance, at normal incidence, hold well below the gap and above the vibrations, and the polarisability is by Clausius and Mossotti's relation. A single permittivity is a mean over directions, and the single index and the reflectance follow from the mean electronic permittivity. The principal indices are listed lowest first, and the birefringence is their spread.", "Tensors have x along a and y in the plane of a and b, and a Born tensor is that of the atom at its site's listed position, with a row for each direction of the field. An element's sites are numbered in the structure's order.", "The listed frequencies are harmonic, at Γ and transverse, with each degenerate set given once. Stability away from Γ wasn't calculated.", "The remaining notes are on the crystal's structure and ground state.", "The gap in r²SCAN is typically 20 to 30% too narrow, by our tests."], "caution": "Some of these results are doubtful; see the notes after them.", "structure": {"cell": {"a": 3.881, "c": 29.713}, "sites": [["K", "4e", 0, 0, 0.2922], ["La", "4e", 0, 0, 0.4282], ["Ti", "2a", 0, 0, 0], ["Ti", "4e", 0, 0, 0.1408], ["O", "4c", 0, 0.5, 0], ["O", "4e", 0, 0, 0.0645], ["O", "4e", 0, 0, 0.1995], ["O", "8g", 0, 0.5, 0.1275]], "relaxed_in": "r²SCAN", "starting_structure": "a calculated one from the Materials Project"}, "values": {"static_permittivity": null, "electronic_permittivity": 4.59, "ionic_permittivity": null, "refractive_index": 2.14, "principal_refractive_indices": [2.036, 2.193, 2.193], "birefringence": 0.158, "reflectance_below_the_gap": 0.132, "electronic_polarisability_Å3_per_formula_unit": 29.1, "static_permittivity_tensor": null, "electronic_permittivity_tensor": [[4.81, 0, 0], [0, 4.81, 0], [0, 0, 4.14]], "born_charges_e": [{"site": "K", "mean": 1.32, "tensor": [[1.14, 0, 0], [0, 1.14, 0], [0, 0, 1.68]]}, {"site": "La", "mean": 3.97, "tensor": [[4.39, 0, 0], [0, 4.39, 0], [0, 0, 3.13]]}, {"site": "Ti1", "mean": 5.91, "tensor": [[6.63, 0, 0], [0, 6.63, 0], [0, 0, 4.47]]}, {"site": "Ti2", "mean": 5.1, "tensor": [[5.46, 0, 0], [0, 5.46, 0], [0, 0, 4.38]]}, {"site": "O1", "mean": -2.99, "tensor": [[-2.16, 0, 0], [0, -5.32, 0], [0, 0, -1.48]]}, {"site": "O2", "mean": -2.69, "tensor": [[-2.49, 0, 0], [0, -2.49, 0], [0, 0, -3.1]]}, {"site": "O3", "mean": -2.13, "tensor": [[-1.31, 0, 0], [0, -1.31, 0], [0, 0, -3.75]]}, {"site": "O4", "mean": -2.77, "tensor": [[-2.27, 0, 0], [0, -4.5, 0], [0, 0, -1.55]]}], "infrared_active_frequencies_cm-1": [43, 100, 118, 153, 181, 186, 215, 216, 259, 281, 450, 484, 539, 577, 614, 834], "permittivity_that_each_adds": null, "other_optical_frequencies_cm-1": [53, 107, 111, 160, 172, 218, 233, 254, 272, 297, 308, 312, 503, 543, 681, 876], "highest_polar_longitudinal_frequency_cm-1": 884}, "measured": ["Measured: highest zone-centre phonon 875 cm⁻¹ (powder, FT-Raman spectroscopy)."], "ground_state": {"method": "r²SCAN", "program": "dft", "energy_above_hull_meV_per_atom": 0, "magnetic_order": "none"}, "notes_on_the_results": {"notes": ["The static permittivity is too unsure to count as a result. It rests on a polar vibration so soft, at 43 cm⁻¹, that a small error in the forces would change it by more than a fifth. As calculated, the static permittivity would be 314 in the plane of a and b and 15.2 along c, with a mean of 214. The polar vibrations' mean frequency, weighted by what each adds and taken over inverse squares, is only roughly 45 cm⁻¹.", "The lowest optical vibration's kinetic energy is 59% O and 36% La, and the highest one's 73% O and 27% Ti.", "The structure's symmetry forbids piezoelectricity."], "on_the_method": {"known_error": "In our tests against measurements, in r²SCAN, electronic permittivities under 5, in transition metals' compounds, were typically 10% off (4 crystals)."}}, "run_times": {"this_property": ["r²SCAN DFPT Γ-point phonons, permittivity and Born charges with their ground state (17 atoms, 81 k-points, further k-points of its own for the field's response): 58 s on 16 vCPUs (Intel Xeon)."]}}